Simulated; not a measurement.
{"formula": "MnSnVF6", "space_group": "P-31c", "property": "band gap and magnetic moments under pressure", "method": {"name": "r²SCAN+U (U = 1.7 eV on Mn and 1 eV on V), from cells of slightly less and more volume with the shape and atoms relaxed, at 0 K", "program": "dft", "known_error": "In our tests of r²SCAN on nine mostly stiff crystals without moments, the gap's dE/d ln V was on average 1.0 eV from the measured one and its dE/dP 7 meV per GPa, though a soft crystal's error per GPa can be many times that, and those tests say nothing of a magnet's slopes."}, "notes": ["The slopes leave out spin–orbit coupling, which can change them.", "The remaining notes are on the crystal's structure and ground state.", "In our tests on five chlorides and bromides, the gap in r²SCAN with a U was up to 1.5 eV too narrow. We have tested no fluoride, whose gap may be several eV too narrow.", "r²SCAN+U can choose the wrong magnetic order, or give one to a crystal that really has none."], "caution": "Some of these results are doubtful; see the notes after them.", "values": {"gap_slope_with_pressure_meV_per_GPa": null, "gap_slope_with_log_volume_eV": null, "least_direct_gap_slope_with_log_volume_eV": null, "log_moment_slope_with_log_volume": 0.03, "hydrostatic_bulk_modulus_GPa": 65.7}, "structure": {"cell": {"a": 5.51, "c": 10.173}, "sites": [["Mn", "2c", "1/3", "2/3", 0.25], ["Sn", "2b", 0, 0, 0], ["V", "2d", "2/3", "1/3", 0.25], ["F", "12i", 0.0049, 0.3569, 0.6395]], "relaxed_in": "r²SCAN+U (U = 1.7 eV on Mn and 1 eV on V)", "starting_structure": "a calculated one from the Alexandria database"}, "ground_state": {"method": "r²SCAN+U", "program": "dft", "energy_above_hull_meV_per_atom": 84, "band_gap_eV": 2.0, "band_gap_with_spin_orbit_eV": 1.97, "magnetic_order": "ferrimagnetic", "kind_of_order_is_decided_in_this_method": false}, "notes_on_the_results": {"notes": ["With 2% less and more volume (steps of 0.02 in ln V), and the shape and atoms relaxed, in the same magnetic order, the pressure changes by +1.35 and −1.28 GPa, which is a bulk modulus of 65.7 GPa. Each 1% of volume changes a by 0.09% and c by 0.81%.", "The r²SCAN+U gap changes by −36 meV when squeezed and by +25 meV when stretched. Those make no single slope. The squeezed side alone gives a dE/d ln V of 1.79 eV and the stretched side 1.24, and neither counts as a result.", "The least direct gap changes by −31 meV when squeezed and by −15 meV when stretched. Those make no single slope. The squeezed side alone gives a dE/d ln V of 1.54 eV and the stretched side −0.75, and neither counts as a result.", "The integral of the spin density's size, which is 0.87 μB per atom, changes by −0.05% when squeezed and by +0.05% when stretched, so d ln m/d ln V is 0.03. The net moment doesn't change.", "The remaining notes are on the crystal's structure and ground state.", "The magnetic order is undecided, since the lowest states are too close to rank with confidence.", "The gap depends on the order: in r²SCAN+U and on the same k-points, another state, with opposed spins and no net moment, has a gap that is 0.11 eV wider."]}, "run_times": {"this_property": ["r²SCAN+U relaxation in a fixed cell, 7 runs (18 atoms, 196 k-points, spin-polarised): from 11 s (1 step) to 25 s (4 steps) on 16 vCPUs (AMD EPYC), summing to 2.0 min.", "r²SCAN+U single point with band energies, 3 runs (18 atoms, 196 k-points, spin-polarised): from 14 s to 16 s (both of those: bands at 33 k-points) on 16 vCPUs (AMD EPYC), summing to 45 s.", "Together these used 44 vCPU-minutes."]}}